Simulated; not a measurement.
{"formula": "CsPbI2Br", "space_group": "Pnma", "property": "the gap's shift by zero-point motion and by warming, and its slope", "method": {"name": "the gap with temperature, starting from the crystal as relaxed in r²SCAN+rVV10", "program": "ABINIT 10.8.3; the learned potential PET-OMAD; our DFT code; the learned potential PET-MAD", "settings": {"functional": "PBEsol"}, "run_in": "PBEsol", "in_general": "Second-order perturbation theory (Allen, Heine and Cardona, non-adiabatic) shifts the ground state's band edges by PBEsol's or r²SCAN's harmonic phonons, corrected for long polar waves. Thermal expansion comes from a learned potential, which relaxes the crystal itself, and its effect from the ground state's method. Anharmonicity, spin–orbit coupling and excitons are omitted. PBE's zero-point shifts mostly lie within 25% of measured ones (Miglio and others, 2020), and slopes are usually too gentle. A run that names no functional takes r²SCAN where the tool allows that for the crystal, and otherwise PBEsol. In our tests on 15 crystals, r²SCAN's zero-point shifts were 40% over measured ones at the median. PBEsol's shifts are ABINIT's or Quantum ESPRESSO 7.5's, with our own pseudopotentials. r²SCAN's are VASP's, from displaced supercells. Our scripts join the sums and work out α, the expansion, supercells' force constants and, outside ABINIT, the longest waves.", "caveats": ["The real perovskite has I and Br mixed. This is an ordered model of it."]}, "structure": {"cell": {"a": 8.96, "b": 11.59, "c": 8.555}, "sites": [["Cs", "4c", 0.0803, 0.25, 0.5038], ["Pb", "4a", 0, 0, 0], ["I", "8d", 0.2025, 0.5485, 0.6979], ["Br", "4c", 0.4802, 0.25, 0.5877]], "relaxed_in": "r²SCAN+rVV10", "starting_structure": "a guess, made by putting Br on a third of the I sites of the black orthorhombic CsPbI3 from the Crystallography Open Database"}, "values": {"zero-point_shift_of_the_gap_in_meV": null, "shift_of_the_gap_at_300_K_from_the_static_crystal's_in_meV": null, "change_of_the_gap_with_temperature_near_300_K_in_meV/K": null, "change_of_the_gap_with_temperature_near_300_K_at_a_fixed_lattice_in_meV/K": null, "zero-point_shift_of_the_gap_at_a_fixed_lattice_in_meV": null, "shift_of_the_gap_at_300_K_at_a_fixed_lattice_in_meV": null, "band_gap_at_300_K_in_eV": null, "Fröhlich_coupling_α_of_the_more_strongly_coupled_carrier": null, "electronic_permittivity_in_PBEsol": null, "static_permittivity_in_PBEsol": null, "mean_energy_of_the_polar_phonons_in_PBEsol_in_meV": null}, "notes_on_the_results": {"notes": ["The gap with temperature, by the non-adiabatic theory of Allen, Heine and Cardona in ABINIT, with PBEsol's electrons and harmonic phonons in the ground state's own cell: not settled. The phonons were calculated on one mesh, 2×2×2, and interpolated to 8×8×12, with ABINIT's correction for longer polar waves. Halving the finer mesh moves the shifts at 0 and 300 K by 52 and 28 meV, and the slope by 0.10 meV/K, which is too much to trust them. What was calculated follows, but may be far off, and counts as no value. Relaxed again in PBEsol, the atoms move by up to 0.07 Å. Between the ground state's band edges PBEsol has a gap of 1.68 eV.", "At a fixed lattice, zero-point motion moves the valence edge (at Γ) by +41 meV and the conduction edge (at Γ) by −49, and so the gap by −89. At 300 K these are −19, −46 and −27 meV.", "For comparison, the long-range field of polar phonons alone would bind a hole by 35 meV (α = 2.4, with ⟨√m⟩² = 0.24 electron masses), and an electron by 40 meV (α = 2.7, with ⟨√m⟩² = 0.3 electron masses). That is Fröhlich's αħω, with ε∞ = 4.6, ε₀ = 17.1 and a mean polar phonon of 14 meV.", "The phonons' mean energy is 7 meV. The atoms' root mean square displacements along one axis at 0 and 300 K are, in pm: Br 6.3 and 21.6; I 5.6 and 20.2; Cs 5.9 and 22.5; Pb 4.2 and 15.3.", "The thermal expansion is by the quasi-harmonic approximation to first order, in the learned potential PET-OMAD, on a structure that the potential relaxed and DFT didn't. Put on the ground state's own cell, it changes the volume by +0.41% at 0 K and +2.35% at 300 K, by which temperature it has changed a by +0.06%, b by +0.22% and c by +2.07%. In r²SCAN+rVV10 that moves the gap by +3 and +17 meV, with a slope of +0.058 meV/K near 300 K. A second learned potential, PET-MAD, gives its own expansion, likewise of a structure that it relaxed, by which the gap in r²SCAN+rVV10 moves by +5 and +36 meV, with a slope of +0.110 meV/K. Such potentials' expansions are typically 10 to 20% off measurement, and they often err on which axis expands more.", "In all, the gap lies −86 meV from the static crystal's at 0 K, and −11 meV at 300 K. Near 300 K it changes by +0.212 meV/K: +0.154 by vibrations and +0.058 by expansion. With r²SCAN+rVV10's static gap of 2.13 eV, that leaves 2.11 eV at 300 K. None of these shifts is settled.", "The phonons were calculated on one mesh, 2×2×2, and interpolated to 8×8×12, with ABINIT's correction for longer polar waves. Halving the finer mesh moves the shifts at 0 and 300 K by 52 and 28 meV, and the slope by 0.10 meV/K, which is too much to trust them. The sum's broadening, of 20 meV, makes the polar phonons' part of the slope a tenth or two too steep. Br, I and Cs move so far that anharmonicity, which is left out, probably matters at 300 K. Spin–orbit coupling is left out, which with I and Pb can change an edge and its shift."], "on_the_method": {"caveats": ["A second learned potential, PET-MAD, gives its own expansion, likewise of a structure that it relaxed, by which the gap in r²SCAN+rVV10 moves by +5 and +36 meV, with a slope of +0.110 meV/K. Such potentials' expansions are typically 10 to 20% off measurement, and they often err on which axis expands more."]}}, "run_times": {"this_calculation": ["The learned potential PET-OMAD, relaxation, and quasi-harmonic phonons in supercells (20-atom unit cell): 3.2 min on 4 vCPUs (AMD EPYC).", "Our DFT code, r²SCAN+rVV10 single point, 7 runs (20 atoms, 54 k-points): 10 to 41 s each on 16 vCPUs (AMD EPYC), summing to 2.2 min.", "Our DFT code, r²SCAN+rVV10 single point with band energies, 7 runs (20 atoms, 18 k-points, bands at 19 k-points): 10 to 30 s each on 16 vCPUs (AMD EPYC), summing to 1.9 min.", "The learned potential PET-MAD, relaxation, and quasi-harmonic phonons in supercells (20-atom unit cell): 4.2 min on 4 vCPUs (AMD EPYC)."]}}